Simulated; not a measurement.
{"formula": "MgWO4", "space_group": "C2/c", "property": "electric field gradients and quadrupole couplings", "method": {"name": "r²SCAN+rVV10", "program": "dft", "known_error": "In our tests on 74 crystals, 83 quadrupole couplings of various elements lay typically 10% from the measured ones, and within 25% four times in five, though small ones can be far off."}, "notes": ["The gradients are for atoms at rest. Vzz is the tensor's principal value of largest size. A coupling is the size of eQVzz/h, for the isotope's tabulated quadrupole moment Q (Stone, IAEA, INDC(NDS)-0833, 2021). A site's number counts its element's sites in the structure's order.", "Spin–orbit coupling is left out, which can move the gradients at and beside W. In our tests it moved some heavy elements' by next to nothing, and Bi's in Bi₂Se₃ by over half.", "We haven't compared a gradient at W with measurement, so the known error doesn't cover it.", "The remaining notes are on the crystal's structure and ground state.", "In a wide-gap oxide of Ti, V, Nb, Ta, Mo or W, the gap in r²SCAN+rVV10 is typically 0 to 15% below the measured edge of absorption, by our tests."], "caution": "Some of these results are doubtful; see the notes after them.", "values": {"sites": {"Mg": {"Vzz_1e21_V_per_m2": 1.13, "asymmetry": 0.34, "Vzz_axis": "along b", "isotope": "25Mg", "quadrupole_coupling_size_MHz": 5.46, "highest_NQR_line_MHz": 1.6}, "W": {"Vzz_1e21_V_per_m2": 30.0, "asymmetry": 0.25}, "O1": {"Vzz_1e21_V_per_m2": 1.14, "asymmetry": 0.67, "isotope": "17O", "quadrupole_coupling_size_MHz": 0.704, "highest_NQR_line_MHz": 0.197}, "O2": {"Vzz_1e21_V_per_m2": 3.54, "asymmetry": 0.87, "isotope": "17O", "quadrupole_coupling_size_MHz": 2.19, "highest_NQR_line_MHz": 0.592}}}, "structure": {"cell": {"a": 6.27, "b": 12.001, "c": 4.829, "beta": 129.65}, "sites": [["Mg", "4e", 0, 0.0942, 0.25], ["W", "4e", 0, 0.5966, 0.25], ["O", "8f", 0.2202, 0.3173, 0.7383], ["O", "8f", 0.2396, 0.4587, 0.227]], "relaxed_in": "r²SCAN+rVV10", "starting_structure": "a calculated one from the Alexandria database"}, "ground_state": {"method": "r²SCAN+rVV10", "program": "dft", "energy_above_hull_meV_per_atom": 81, "magnetic_order": "none"}, "notes_on_the_results": {"notes": ["Where the asymmetry is near 1, Vzz's sign and axis say little.", "The remaining notes are on the crystal's structure and ground state.", "The crystal lies 81 meV per atom above another structure of this formula, a measured one (COD 9013903) in space group P2/c."]}, "run_times": {"this_property": ["r²SCAN+rVV10 single point with electric field gradients (12 atoms, 252 k-points): 7 s on 16 vCPUs (AMD EPYC)."]}}